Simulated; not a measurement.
{"formula": "Li4Ca(BO3)2", "space_group": "Pnnm", "property": "electronic permittivity and Born charges", "method": {"name": "HSE06 perturbation theory, with the ions held, on the structure from r²SCAN", "program": "dft", "known_error": "In our tests of HSE06 on 19 crystals without moments, the electronic permittivity was typically 2% from the measured one, and at worst 35% too low."}, "notes": ["The indices and the reflectance, at normal incidence, hold well below the gap and above the vibrations, and the polarisability is by Clausius and Mossotti's relation. A single permittivity is a mean over directions, and the single index and the reflectance follow from the mean electronic permittivity. The principal indices are listed lowest first, and the birefringence is their spread.", "Tensors have x along a and y in the plane of a and b, and a Born tensor is that of the atom at its site's listed position, with a row for each direction of the field. An element's sites are numbered in the structure's order.", "The structure's stability wasn't tested in HSE06.", "The remaining notes are on the crystal's structure and ground state.", "The gap in r²SCAN is typically 20 to 30% too narrow, by our tests."], "structure": {"cell": {"a": 8.055, "b": 9.211, "c": 3.464}, "sites": [["Li", "4g", 0.169, 0.4523, 0], ["Li", "4g", 0.4854, 0.8019, 0], ["Ca", "2a", 0, 0, 0], ["B", "4g", 0.2274, 0.7098, 0], ["O", "4g", 0.0711, 0.6499, 0], ["O", "4g", 0.2526, 0.8584, 0], ["O", "4g", 0.3647, 0.6188, 0]], "relaxed_in": "r²SCAN", "starting_structure": "a calculated one from the Materials Project"}, "values": {"electronic_permittivity": 2.54, "refractive_index": 1.59, "principal_refractive_indices": [1.537, 1.612, 1.628], "birefringence": 0.091, "reflectance_below_the_gap": 0.052, "electronic_polarisability_Å3_per_formula_unit": 10.4, "electronic_permittivity_tensor": [[2.65, 0, 0], [0, 2.6, 0], [0, 0, 2.36]], "born_charges_e": [{"site": "Li1", "mean": 1.06, "tensor": [[1.06, 0.12, 0], [0.05, 1.16, 0], [0, 0, 0.96]]}, {"site": "Li2", "mean": 0.96, "tensor": [[1.06, 0.07, 0], [0.09, 0.83, 0], [0, 0, 0.99]]}, {"site": "Ca", "mean": 2.38, "tensor": [[2.38, 0.07, 0], [-0.08, 2.36, 0], [0, 0, 2.4]]}, {"site": "B", "mean": 1.9, "tensor": [[2.63, -0.14, 0], [-0.13, 2.53, 0], [0, 0, 0.53]]}, {"site": "O1", "mean": -1.63, "tensor": [[-2.24, -0.32, 0], [-0.23, -1.5, 0], [0, 0, -1.15]]}, {"site": "O2", "mean": -1.68, "tensor": [[-1.57, 0.06, 0], [0.04, -2.31, 0], [0, 0, -1.17]]}, {"site": "O3", "mean": -1.8, "tensor": [[-2.12, 0.6, 0], [0.57, -1.89, 0], [0, 0, -1.37]]}]}, "ground_state": {"method": "r²SCAN", "program": "dft", "energy_above_hull_meV_per_atom": 0, "magnetic_order": "none"}, "run_times": {"this_property": ["HSE06 single point (26 atoms, 12 k-points): 16 s on 16 vCPUs (AMD EPYC).", "HSE06 DFPT permittivity and Born charges with their ground state (26 atoms, 12 k-points, further k-points of its own for the field's response): 48 s on 16 vCPUs (AMD EPYC).", "Together these used 17 vCPU-minutes."]}}